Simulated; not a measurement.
{"formula": "Cu2ZnSnTe3Se", "space_group": "Cm", "property": "Seebeck coefficient against doping and temperature", "of": {"carriers": "holes"}, "method": {"name": "Boltzmann equation at a constant relaxation time, on HSE06's bands with spin–orbit coupling, as our own script fitted them to its levels and r²SCAN's", "program": "The DFT code and BoltzTraP2 26.3.1", "known_error": "In our tests on five undoped semimetals at 300 K, it had the wrong sign in two, and missed the measured coefficients by 8 to 79 μV/K, while it gave another, Fe₂VAl, a false gap of about 1 eV. In later tests with the DFT code on ScAs and WSi₂, whose bands overlap by over 1 eV, it had the right signs, and missed their small coefficients by up to 7 μV/K. Our only test on a doped crystal whose bands overlap by over 0.1 eV in r²SCAN was Cu₃SbSe₄, which is really a semiconductor, and there it missed measured coefficients by up to 370 μV/K."}, "notes": ["BoltzTraP2 interpolated the bands from 480 k-points that symmetry leaves distinct, and misses further points near the edges by about 1 meV.", "The undoped values hang on the gap, and the coefficient above all on the assumption that electrons and holes have the same relaxation time. At 300 K they hold only for a perfect crystal, since a real one's defects can outnumber so few carriers.", "Each mass is that of one parabolic band with as many holes and the same conductivity or Seebeck coefficient. Those are of the holes alone, and count the undoped crystal's own among them.", "The values without an axis are for grains of all orientations side by side. In so low a symmetry the axes are the conductivity's principal ones, which are found anew at each doping and temperature.", "While one sign of carrier conducts, the coefficient depends on how the relaxation time changes with energy, and not on its length. The second set of values has scattering in proportion to the density of states, which in doped crystals missed measurements by more, nearly always falling short, and sometimes had the wrong sign.", "Doping only moves the Fermi level in the static crystal's bands, which is crude at 10²¹ per cm³. Phonon drag and polarons are left out, and whether the crystal can be so doped or so heated isn't calculated.", "The remaining notes are on the crystal's structure and ground state.", "r²SCAN+rVV10 puts Cu's and Ag's filled d levels too high, so such a compound's gap is typically 0.6 to 1.1 eV too narrow, and can close."], "caution": "Some of these results are doubtful; see the notes after them.", "structure": {"cell": {"a": 8.444, "b": 8.486, "c": 7.312, "beta": 125.16}, "sites": [["Cu", "4b", 0, 0.2371, 0], ["Zn", "2a", 0.48, 0, 0.4782], ["Sn", "2a", 0.0043, 0, 0.483], ["Te", "2a", 0.5993, 0, 0.2122], ["Te", "4b", 0.1306, 0.2619, 0.7618], ["Se", "2a", 0.1218, 0, 0.2209]], "relaxed_in": "r²SCAN+rVV10", "starting_structure": "a calculated one from the Open Quantum Materials Database"}, "values": {"net_doping_per_cm3": [1e+18, 1e+19, 1e+20, 1e+21], "seebeck_coefficient_microvolt_per_K": {"300 K": [389, 207, 84, 33], "600 K": [86, 302, 158, 66], "900 K": [-43, 170, 214, 97]}, "seebeck_coefficient_with_scattering_by_density_of_states_microvolt_per_K": {"300 K": [309, 136, 29, 10], "600 K": [-155, 179, 79, 19], "900 K": [-165, -65, 111, 30]}, "seebeck_coefficient_by_axis_microvolt_per_K": {"best conducting": {"300 K": [385, 202, 78, 33], "600 K": [106, 295, 150, 67], "900 K": [-37, 175, 207, 98]}, "second": {"300 K": [388, 207, 86, 30], "600 K": [113, 305, 160, 61], "900 K": [-3, 194, 214, 91]}, "third": {"300 K": [400, 221, 94, 36], "600 K": [14, 314, 171, 70], "900 K": [-95, 134, 226, 102]}}, "conductivity_over_relaxation_time_1e18_per_ohm_m_s": {"300 K": [0.075, 0.71, 5.7, 44], "600 K": [0.17, 0.62, 5.4, 44], "900 K": [0.81, 0.9, 5.1, 43]}, "conductivity_over_relaxation_time_by_axis_1e18_per_ohm_m_s": {"best conducting": {"300 K": [0.11, 1.1, 8.0, 56], "600 K": [0.24, 0.9, 7.4, 56], "900 K": [1.1, 1.2, 6.9, 55]}, "second": {"300 K": [0.069, 0.66, 5.3, 41], "600 K": [0.16, 0.58, 5.0, 40], "900 K": [0.69, 0.81, 4.8, 39]}, "third": {"300 K": [0.041, 0.4, 3.8, 35], "600 K": [0.13, 0.4, 3.7, 35], "900 K": [0.67, 0.67, 3.7, 34]}}, "undoped_seebeck_coefficient_microvolt_per_K": {"300 K": -115, "600 K": -86, "900 K": -70}, "undoped_seebeck_coefficient_with_scattering_by_density_of_states_microvolt_per_K": {"300 K": -355, "600 K": -229, "900 K": -171}, "undoped_seebeck_coefficient_by_axis_microvolt_per_K": {"best conducting": {"300 K": -57, "600 K": -68, "900 K": -65}, "second": {"300 K": -85, "600 K": -54, "900 K": -30}, "third": {"300 K": -254, "600 K": -151, "900 K": -120}}, "undoped_conductivity_over_relaxation_time_1e18_per_ohm_m_s": {"300 K": 0.0044, "600 K": 0.18, "900 K": 0.83}, "undoped_conductivity_over_relaxation_time_by_axis_1e18_per_ohm_m_s": {"best conducting": {"300 K": 0.0059, "600 K": 0.24, "900 K": 1.1}, "second": {"300 K": 0.0039, "600 K": 0.16, "900 K": 0.7}, "third": {"300 K": 0.0033, "600 K": 0.14, "900 K": 0.69}}, "undoped_carriers_of_each_sign_per_cm3": {"300 K": 2.2e+16, "600 K": 1e+18, "900 K": 5.2e+18}, "fermi_level_below_the_valence_band_top_eV": {"300 K": [-0.05, 0.02, 0.14, 0.43], "600 K": [-0.14, -0.05, 0.11, 0.42], "900 K": [-0.18, -0.12, 0.07, 0.4]}, "conductivity_mass_in_electron_masses": {"300 K": [0.38, 0.4, 0.49, 0.64], "600 K": [0.46, 0.46, 0.52, 0.65], "900 K": [0.52, 0.52, 0.55, 0.66]}, "seebeck_mass_in_electron_masses": {"300 K": [0.45, 0.47, 0.63, 1.1], "600 K": [0.58, 0.59, 0.71, 1.1], "900 K": [0.72, 0.73, 0.8, 1.2]}, "highest_power_factor_over_relaxation_time_1e10_W_per_m_K2_s": {"300 K": 4.8, "600 K": 19, "900 K": 40}, "doping_at_that_power_factor_per_cm3": {"300 K": 1e+21, "600 K": 1e+21, "900 K": 1e+21}, "seebeck_coefficient_at_that_power_factor_microvolt_per_K": {"300 K": 33, "600 K": 66, "900 K": 97}, "with_a_coefficient_of_at_least_100_microvolt_per_K": {"highest_power_factor_over_relaxation_time_1e10_W_per_m_K2_s": {"300 K": 3.9, "600 K": 17, "900 K": 39}, "doping_at_that_power_factor_per_cm3": {"300 K": 6e+19, "600 K": 3e+20, "900 K": 9e+20}, "seebeck_coefficient_at_that_power_factor_microvolt_per_K": {"300 K": 100, "600 K": 101, "900 K": 101}}, "gap_of_these_bands_eV": 0.27}, "ground_state": {"method": "r²SCAN+rVV10", "program": "dft", "energy_above_hull_meV_per_atom": 42, "magnetic_order": "none"}, "notes_on_the_results": {"notes": ["The bands are r²SCAN's, corrected by a fit to HSE06's own levels at 50 k-points. Near the edges the fit misses a point that is left out of it by about 13 meV, on average.", "The bands have a gap of 0.27 eV, against an overlap of 0.20 eV in r²SCAN with spin–orbit coupling. HSE06 was made self-consistent on a thin k-mesh, which can widen a narrow gap by about 0.05 eV.", "Within 0.3 eV of their top, the valence bands have maxima at a point near k = (0, 0, 0.03) (one valley, in one spin–orbit branch) and at Γ (one valley, 0.08 eV lower). Here k is in the reciprocal axes of the conventional cell. Valleys with a barrier of under 15 meV between them count as one. Where the coupling parts the spins, a valley that is named for a point may lie beside it.", "If the real crystal has a gap, even HSE06 may leave it too narrow or closed, since the structure was relaxed without one, which can move the bonds that set it.", "The undoped crystal's own electrons and holes change the coefficient by 10 μV/K or more up to 10¹⁹ per cm³ at 600 K and up to 10¹⁹ at 900 K, and the second set's often at heavier doping and lower temperature too. Those values, of which some even have their sign reversed, hang on the gap, and on giving electrons and holes the same relaxation time.", "The highest power factor is sought among the dopings of 10¹⁷ to 10²¹ per cm³ that give the coefficient the carriers' own sign, and leave the Fermi level within 0.5 eV of the gap. At 300, 600 and 900 K it is still rising at one of those limits. At 300, 600 and 900 K its coefficient is under 100 μV/K in size, so the carriers' own conduction of heat would leave a poor thermoelectric."]}, "run_times": {"this_property": ["r²SCAN single point (8 atoms, 48 k-points): 11 s on 4 vCPUs (AMD EPYC).", "r²SCAN single point (8 atoms, 420 k-points): 19 s on 16 vCPUs (AMD EPYC).", "r²SCAN single point with band energies, 2 runs (8 atoms, 200 k-points): 27 s (bands at 304 k-points) and 44 s (bands at 946 k-points) on 16 vCPUs (AMD EPYC).", "r²SCAN single point with band energies (8 atoms, 200 k-points, bands at 13 k-points): 32 s on 4 vCPUs (Intel Xeon).", "r²SCAN+SOC single point with band energies, 10 runs (8 atoms, 245 k-points): from 41 s (bands at 49 k-points) to 71 s (bands at 103 k-points) on 16 vCPUs (AMD EPYC), summing to 9.3 min.", "Gaussian-process model of a hybrid's correction to the bands, 4 runs: 2 to 4 s each on 4 vCPUs (AMD EPYC), summing to 11 s.", "HSE06+SOC single point with band energies, 3 runs (8 atoms, 16 k-points, light settings): from 2.0 min (bands at 12 k-points) to 2.9 min (bands at 18 k-points) on 16 vCPUs (AMD EPYC), summing to 7.2 min.", "BoltzTraP2, band interpolation and Boltzmann transport (8 atoms, 8 bands, 480 irreducible k-points): 28 s on 4 vCPUs (AMD EPYC).", "BoltzTraP2, band interpolation and search for valleys (8 atoms, 8 bands, 480 irreducible k-points): 22 s on 4 vCPUs (AMD EPYC).", "Together these used 4.9 vCPU-hours."]}}